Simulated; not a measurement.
{"series": "Ions by the loss of O from Mo(O)Hₙ, in the gas", "what_changes": "the number of H ligands, n", "about": "These values are gathered from the members' own records, and the series may have further members that aren't given here. A pair of members is compared in the methods that have both. The methods disagree on it if two put it in opposite orders, each by more than any stated margin, and it's otherwise too close to tell if one is within that margin. Signs are counted likewise. A percentage is null where the mean size is within the margin. Agreement between methods doesn't show that they're right.", "quantities": [{"quantity": "the threshold at 0 K of dissociative attachment, with the electron on what is lost, in eV", "methods_and_checks": ["A threshold is the least energy that an electron has to bring for the parts at rest, with no barrier or resonance calculated, and a negative one means that the step gives out energy. Single points in PySCF, in a triple-zeta basis with diffuse functions (quadruple zeta for CCSD(T)), on ωB97X-D3(BJ) structures, with a shared spin–orbit shift and, unless the value is vertical, zero-point energy. A member may never have been made. Each ion has the lowest form that any start reached. Other isomers weren't searched for, and may lie lower. Thresholds of attachment aren't checked against measurements."], "members": [{"member": "e⁻ + MoO → Mo + O⁻", "ωB97M-V": 3.7, "PBE0-D3(BJ)": 3.68, "r²SCAN-D4": 3.85, "B2GP-PLYP-D3(BJ)": 4.08, "CCSD(T)": 3.94}, {"member": "e⁻ + Mo(O)H → MoH + O⁻", "ωB97M-V": 4.33, "PBE0-D3(BJ)": 4.25, "r²SCAN-D4": 4.43, "B2GP-PLYP-D3(BJ)": 4.69, "CCSD(T)": 4.59}, {"member": "e⁻ + Mo(O)H2 → MoH2 + O⁻", "ωB97M-V": 4.87, "PBE0-D3(BJ)": 4.8, "r²SCAN-D4": 4.96, "B2GP-PLYP-D3(BJ)": 5.27, "CCSD(T)": 5.17}], "agreement": {"margin": 0.05, "all methods": {"on_each_member's_sign": {"agree": 3, "disagree": 0}, "on_each_pair's_order": {"agree": 3, "disagree": 0}}, "PBE0-D3(BJ) against ωB97M-V": {"on_each_member's_sign": {"agree": 3, "disagree": 0}, "on_each_pair's_order": {"agree": 3, "disagree": 0}, "mean_difference": -0.0567, "mean_absolute_difference_as_percent_of_the_mean_size": 1.3, "mean_absolute_difference_in_changes_between_members_as_percent_of_their_mean_size": 5.1}, "r²SCAN-D4 against ωB97M-V": {"on_each_member's_sign": {"agree": 3, "disagree": 0}, "on_each_pair's_order": {"agree": 3, "disagree": 0}, "mean_difference": 0.113, "mean_absolute_difference_as_percent_of_the_mean_size": 2.6, "mean_absolute_difference_in_changes_between_members_as_percent_of_their_mean_size": 5.1}, "B2GP-PLYP-D3(BJ) against ωB97M-V": {"on_each_member's_sign": {"agree": 3, "disagree": 0}, "on_each_pair's_order": {"agree": 3, "disagree": 0}, "mean_difference": 0.38, "mean_absolute_difference_as_percent_of_the_mean_size": 8.8, "mean_absolute_difference_in_changes_between_members_as_percent_of_their_mean_size": 3.4}, "CCSD(T) against ωB97M-V": {"on_each_member's_sign": {"agree": 3, "disagree": 0}, "on_each_pair's_order": {"agree": 3, "disagree": 0}, "mean_difference": 0.267, "mean_absolute_difference_as_percent_of_the_mean_size": 6.2, "mean_absolute_difference_in_changes_between_members_as_percent_of_their_mean_size": 5.1}}}, {"quantity": "the threshold at 0 K of dissociative ionisation, in eV", "methods_and_checks": ["A threshold is the least energy that an electron has to bring for the parts at rest, with no barrier or resonance calculated, and a negative one means that the step gives out energy. Single points in PySCF, in a triple-zeta basis with diffuse functions (quadruple zeta for CCSD(T)), on ωB97X-D3(BJ) structures, with a shared spin–orbit shift and, unless the value is vertical, zero-point energy. A member may never have been made. Each ion has the lowest form that any start reached. Other isomers weren't searched for, and may lie lower. The check that follows covers only the members that are marked as within it. On 16 measured thresholds of dissociative ionisation (of halomethanes, three hydrides and three carbonyls), ωB97M-V is off by a mean of 0.25 eV (2.1%), which passes the limit of 3% that was set beforehand, as do its trends."], "members": [{"member": "e⁻ + MoO → Mo⁺ + O + 2 e⁻", "note": "CCSD(T) is unsure, since its triples move it by 0.78 eV for this value.", "ωB97M-V": 12.08, "PBE0-D3(BJ)": 12.24, "r²SCAN-D4": 12.81, "B2GP-PLYP-D3(BJ)": 12.43, "CCSD(T)": 12.42}, {"member": "e⁻ + Mo(O)H → MoH⁺ + O + 2 e⁻", "note": "CCSD(T) is unsure, since its triples move it by 0.76 eV for this value.", "ωB97M-V": 13.28, "PBE0-D3(BJ)": 13.33, "r²SCAN-D4": 13.84, "B2GP-PLYP-D3(BJ)": 13.63, "CCSD(T)": 13.63}, {"member": "e⁻ + Mo(O)H2 → MoH2⁺ (rearranged) + O + 2 e⁻", "note": "MoH2⁺ has 1 new H–H contact at a bonding distance (0.77 Å). So this value isn't comparable with an intact ion's. CCSD(T) is unsure, since its triples move it by 0.89 eV for this value.", "ωB97M-V": 13.34, "PBE0-D3(BJ)": 13.28, "r²SCAN-D4": 13.77, "B2GP-PLYP-D3(BJ)": 13.6, "CCSD(T)": 13.58}], "agreement": {"margin": 0.05, "all methods": {"on_each_member's_sign": {"agree": 3, "disagree": 0}, "on_each_pair's_order": {"agree": 2, "disagree": 1}}, "PBE0-D3(BJ) against ωB97M-V": {"on_each_member's_sign": {"agree": 3, "disagree": 0}, "on_each_pair's_order": {"agree": 2, "disagree": 0, "too_close_to_tell": 1}, "mean_difference": 0.05, "mean_absolute_difference_as_percent_of_the_mean_size": 0.7, "mean_absolute_difference_in_changes_between_members_as_percent_of_their_mean_size": 17.5}, "r²SCAN-D4 against ωB97M-V": {"on_each_member's_sign": {"agree": 3, "disagree": 0}, "on_each_pair's_order": {"agree": 2, "disagree": 1}, "mean_difference": 0.573, "mean_absolute_difference_as_percent_of_the_mean_size": 4.4, "mean_absolute_difference_in_changes_between_members_as_percent_of_their_mean_size": 23.8}, "B2GP-PLYP-D3(BJ) against ωB97M-V": {"on_each_member's_sign": {"agree": 3, "disagree": 0}, "on_each_pair's_order": {"agree": 2, "disagree": 0, "too_close_to_tell": 1}, "mean_difference": 0.32, "mean_absolute_difference_as_percent_of_the_mean_size": 2.5, "mean_absolute_difference_in_changes_between_members_as_percent_of_their_mean_size": 7.1}, "CCSD(T) against ωB97M-V": {"on_each_member's_sign": {"agree": 3, "disagree": 0}, "on_each_pair's_order": {"agree": 2, "disagree": 0, "too_close_to_tell": 1}, "mean_difference": 0.31, "mean_absolute_difference_as_percent_of_the_mean_size": 2.4, "mean_absolute_difference_in_changes_between_members_as_percent_of_their_mean_size": 8.7}}}, {"quantity": "the threshold at 0 K of dissociative attachment, with the electron on what remains, in eV", "methods_and_checks": ["A threshold is the least energy that an electron has to bring for the parts at rest, with no barrier or resonance calculated, and a negative one means that the step gives out energy. Single points in PySCF, in a triple-zeta basis with diffuse functions (quadruple zeta for CCSD(T)), on ωB97X-D3(BJ) structures, with a shared spin–orbit shift and, unless the value is vertical, zero-point energy. A member may never have been made. Each ion has the lowest form that any start reached. Other isomers weren't searched for, and may lie lower. Thresholds of attachment aren't checked against measurements."], "members": [{"member": "e⁻ + MoO → Mo⁻ + O", "ωB97M-V": 4.55, "PBE0-D3(BJ)": 4.7, "r²SCAN-D4": 5.01, "B2GP-PLYP-D3(BJ)": 4.89, "CCSD(T)": 4.63}, {"member": "e⁻ + Mo(O)H → MoH⁻ + O", "note": "The methods disagree on the spin of MoH⁻: the septet is lower in PBE0-D3(BJ) and r²SCAN-D4, by up to 0.05 eV. The relaxed MoH⁻ is taken as the quintet in every method. In the reference determinant of CCSD(T), MoH⁻ is a mixture of spins (⟨S²⟩ is 6.57, against 6.00 for a pure quintet), which makes CCSD(T) and B2GP-PLYP-D3(BJ) less sure.", "ωB97M-V": 5.27, "PBE0-D3(BJ)": 5.26, "r²SCAN-D4": 5.56, "B2GP-PLYP-D3(BJ)": 5.66, "CCSD(T)": 5.41}, {"member": "e⁻ + Mo(O)H2 → MoH2⁻ + O", "note": "CCSD(T) is unsure, since its triples move it by 0.70 eV for this value.", "ωB97M-V": 5.33, "PBE0-D3(BJ)": 5.18, "r²SCAN-D4": 5.48, "B2GP-PLYP-D3(BJ)": 5.71, "CCSD(T)": 5.49}], "agreement": {"margin": 0.05, "all methods": {"on_each_member's_sign": {"agree": 3, "disagree": 0}, "on_each_pair's_order": {"agree": 2, "disagree": 1}}, "PBE0-D3(BJ) against ωB97M-V": {"on_each_member's_sign": {"agree": 3, "disagree": 0}, "on_each_pair's_order": {"agree": 2, "disagree": 1}, "mean_difference": -0.00333, "mean_absolute_difference_as_percent_of_the_mean_size": 2.0, "mean_absolute_difference_in_changes_between_members_as_percent_of_their_mean_size": 38.5}, "r²SCAN-D4 against ωB97M-V": {"on_each_member's_sign": {"agree": 3, "disagree": 0}, "on_each_pair's_order": {"agree": 2, "disagree": 1}, "mean_difference": 0.3, "mean_absolute_difference_as_percent_of_the_mean_size": 5.9, "mean_absolute_difference_in_changes_between_members_as_percent_of_their_mean_size": 39.7}, "B2GP-PLYP-D3(BJ) against ωB97M-V": {"on_each_member's_sign": {"agree": 3, "disagree": 0}, "on_each_pair's_order": {"agree": 2, "disagree": 0, "too_close_to_tell": 1}, "mean_difference": 0.37, "mean_absolute_difference_as_percent_of_the_mean_size": 7.3, "mean_absolute_difference_in_changes_between_members_as_percent_of_their_mean_size": 6.4}, "CCSD(T) against ωB97M-V": {"on_each_member's_sign": {"agree": 3, "disagree": 0}, "on_each_pair's_order": {"agree": 3, "disagree": 0}, "mean_difference": 0.127, "mean_absolute_difference_as_percent_of_the_mean_size": 2.5, "mean_absolute_difference_in_changes_between_members_as_percent_of_their_mean_size": 10.3}}}]}